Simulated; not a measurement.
{"formula": "TaNi3Pt4", "space_group": "I4/mmm", "property": "magnetic ground state among collinear orders", "method": {"name": "r²SCAN", "program": "dft", "known_error": "On metals of V to Ni other than oxides and halides in our tests, it told rightly whether a magnet has a net moment or is an antiferromagnet in 82 of 96, made strong magnets' net moments 14% too large on average, and gave moments to 13 of 22 that have no magnetic order. Its competing phases and elements may have used any of our builds. Put on one zero, their energies agreed within 0.13 meV per atom in nine of ten, but about one magnetic run in fifty ended in another state."}, "notes": ["The moments are spins alone, and a site's is that within a sphere whose radius is about 0.4 of its atom's shortest bond.", "A label such as Ni1 counts that element's sites, in the structure's order.", "The values with spin–orbit coupling rest on a further run, with no atom moved and the spins started along c. All the others leave it out.", "Plain r²SCAN's moments in the antiferromagnetic metals that we tested were about right where the measured ones are large, but 1 to 2 μB too high where those are about 2 μB or less. Plain r²SCAN also gives moments, small or large, to many metals that have no magnetic order."], "caution": "Some of these results are doubtful; see the notes after them.", "values": {"magnetic_order": "antiferromagnetic", "kind_of_order_is_decided_in_this_method": false, "net_moment_μB_per_formula_unit": 0.0, "site_moments_μB": {"Ni1": [0.32, -0.32], "Ni2": [0.83, -0.83]}, "with_spin_orbit": {"sizes_of_spin_moments_μB": {"Ni": {"from": 0.32, "to": 0.82}}}, "without_it_on_the_same_k_points": {"sizes_of_spin_moments_μB": {"Ni": {"from": 0.32, "to": 0.85}}}, "list_of_orders": [{"order": "the ground state's order (spins opposed in half of the Ni2–Ni2 pairs at 2.74 Å, all of the Ni1–Ni2 pairs at 3.65 Å and none of the Ni2–Ni2 pairs at 7.29 Å)", "energy_meV_per_magnetic_atom": -3.3}, {"order": "parallel spins", "energy_meV_per_magnetic_atom": 0}, {"order": "spins opposed in 1/4 of the Ni2–Ni2 pairs at 2.74 Å and none at 7.29 Å (0.9 μB on only 2/3 of the Ni)", "energy_meV_per_magnetic_atom": 3.6}, {"order": "spins opposed in all of the Ni2–Ni2 pairs at 2.74 Å and none at 7.29 Å (0.6 μB on only 2/3 of the Ni)", "energy_meV_per_magnetic_atom": 50}]}, "structure": {"cell": {"a": 3.867, "c": 14.806}, "sites": [["Ta", "2a", 0, 0, 0], ["Ni", "2b", 0, 0, 0.5], ["Ni", "4e", 0, 0, 0.2535], ["Pt", "8g", 0, 0.5, 0.1267]], "relaxed_in": "r²SCAN", "starting_structure": "a calculated one from the Alexandria database"}, "ground_state": {"method": "r²SCAN", "program": "dft", "energy_above_hull_meV_per_atom": 29}, "notes_on_the_results": {"notes": ["By their coarse meshes of k-points, the list's energies can be several meV off.", "The magnetic order is undecided, since the lowest states are too close to rank with confidence. One of them has a net moment of 2.0 μB per formula unit, and the values are for another. Spins are opposed in half of the Ni2–Ni2 pairs at 2.74 Å and in all at 3.87 Å. The spins form alternating (110) layers, 2.7 Å apart.", "This is the lowest state found from 12 collinear starts. The list's distances and energies, per magnetic atom, are from rougher runs with fewer k-points, on the structure relaxed from parallel spins. With the two compared states relaxed and with the full k-points, this state lies 3.4 meV per magnetic atom below parallel spins. The list leaves out further states, from +9.9 up. The atoms that count as magnetic here are 2/3 of the Ni.", "In its magnetic order, a distortion strains the crystal by up to 0.3%, which is averaged out in the structure that is given."]}}